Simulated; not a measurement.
{"material": "amorphous SiO₂/largely crystalline HfO₂ with an oxide layer of 75% Eu and 25% Ga", "family": "dipole layers between amorphous silica and largely crystalline hafnia", "design": {"dopant": "Ga", "codopant": "Eu", "share": 75}, "added_cations_1e14_per_cm2": {"Eu": 5.44, "Ga": 1.81}, "method": "Learned potentials made this structure. NEP89 quenched the two films, and PET-MAD relaxed them, and then, with every mass set to 25 u, melted the middle of the stack at 5000 K, held it at 3200 K for 4.5 ps, cooled it to 1400 K in 9 ps and then to 100 K, and relaxed it. r²SCAN in VASP at 420 eV (PAW, Γ point, dipole correction) then relaxed it for up to 12 steps, towards 0.12 eV/Å. Atoms tagged 0 stayed where the potentials put them, and those tagged 2 moved as one body. A threshold shift is the vacuum step of a blank, which is the same stack with a layer of HfO₂, less this stack's. The learned potential is poor for open 4f shells, so it melted Y in place of Eu, and only the DFT relaxation tells the two apart. There Eu is trivalent, with its 4f electrons held in the core, so their levels are left out of the gap. Our DFT code has no PAW file of Eu, Gd or Yb with 4f in the core, so VASP calculated these cells. The undoped ones are our DFT code's.", "check_against_measurements": "This method missed its check: for six elements, differences between mean shifts were 0.32 V off, where 0.25 was allowed and predicting no change gives 0.44. That supports a large change's direction, and not its size. The other quantities are unchecked. No measured shift was compared for Eu. No measured shift was compared for Ga.", "limits": "There is no silicon channel, gate metal or fixed charge, and the layer was put at the interface by hand. The potentials have no explicit long-range electrostatics. PET-MAD's energies favour large dipoles more than r²SCAN's do, so it probably exaggerates differences between layers. The slab's free faces can set its gap. The melt's height is fixed by an assumed volume for each oxide, which the added thickness mostly repeats.", "note": "This is one small glass. Its step scatters from glass to glass by 0.6 to 1.2 V, depending on the layer, so only the mean of many is a prediction. A state's shares are of its weight inside VASP's PAW spheres, and another division would give other shares.", "zero_of_the_shifts": "The blank only adds HfO₂ to HfO₂, which should shift nothing, yet its vacuum step lies 0.26 ± 0.05 V from that of the stack with no layer, for an unknown cause. So the zero of these shifts is unsure by about that much, and those from the blank were mostly more negative than the measured ones.", "threshold_shift_of_all_cells_V": {"mean": -0.338, "standard_error": 0.074, "cells": 128, "mean_from_the_stack_with_no_layer": -0.073}, "r2SCAN": {"vacuum_step_hafnia_less_silica_eV": -1.832, "slab_gap_eV": 3.607, "highest_filled_state_shares": {"O": 0.78, "Si": 0.0, "Hf": 0.01, "Eu": 0.17, "Ga": 0.04}, "lowest_empty_state_shares": {"O": 0.19, "Si": 0.0, "Hf": 0.67, "Eu": 0.04, "Ga": 0.1}, "threshold_shift_V": 0.542, "largest_force_left_eV_per_angstrom": 0.273, "dopants": {"Eu": {"effective_coordination_number": 5.04, "oxygen_bond_angstrom": 2.289, "share_of_its_oxygens_on_Si": 0.55, "share_of_its_oxygens_on_Hf": 0.61}, "Ga": {"effective_coordination_number": 3.87, "oxygen_bond_angstrom": 1.848, "share_of_its_oxygens_on_Si": 0.25, "share_of_its_oxygens_on_Hf": 0.5}}, "Si_O_Si_bridges": 39, "oxygens_on_one_Si": 18, "O_O_bonds": 0}, "structure_from_the_learned_potentials": {"cell_angstrom": [10.5, 10.5, 29.0], "elements": "O O O Si O Si Si Si Si O O O Si O O Si O O Si O Si O O Si O Si O Si O Si O O O O O Si O O Si O Si O O O O O O Si O O O O O O O Si O Si Si Si Si O Si O O O O O Si O O O O Hf O Hf Hf O O O O O O O O O Hf Hf O O O Hf O Hf O O O O Hf O Hf O O O Hf O Hf Hf O O O O Hf Hf Hf O Hf Hf O Hf O O O Hf Hf Hf O O O Hf O Hf O O O O O O O O Hf O O O O O O O O Eu O Ga O Eu Eu O Eu O Eu Eu O O O Ga", "tags": "10100111100101111100001100001000111111010101001000010001111010110101010022122122122221112121112222212211211121221221111211112212122111212111122211111111111111111111", "positions_angstrom": [[2.754, 4.819, 10.248], [8.64, 5.703, 7.501], [2.401, 9.886, 9.095], [5.654, 4.928, 6.692], [6.681, 10.021, 8.801], [5.991, 1.018, 9.12], [0.484, 2.625, 10.758], [9.818, 8.543, 10.461], [1.542, 4.767, 9.219], [6.353, 4.644, 8.138], [8.553, 8.902, 7.383], [4.69, 1.253, 9.997], [1.719, 0.686, 8.482], [8.133, 7.617, 14.059], [8.877, 7.089, 16.802], [10.452, 6.851, 16.294], [5.498, 1.159, 12.756], [1.518, 2.756, 11.939], [2.967, 1.622, 5.913], [2.766, 3.223, 5.602], [8.082, 9.222, 8.88], [2.188, 3.916, 7.971], [3.881, 9.49, 12.906], [2.432, 2.335, 14.999], [8.873, 7.211, 5.354], [7.969, 4.474, 8.348], [9.904, 9.843, 5.342], [2.728, 4.519, 6.556], [9.474, 2.178, 11.084], [0.227, 0.651, 5.883], [0.451, 7.987, 6.724], [4.494, 1.259, 5.42], [7.262, 3.076, 12.118], [9.314, 9.949, 9.75], [8.139, 4.29, 9.958], [2.354, 8.324, 9.416], [1.372, 1.645, 9.729], [5.722, 8.025, 11.723], [8.563, 2.838, 5.96], [3.172, 1.449, 13.806], [8.208, 5.837, 5.931], [7.241, 1.809, 9.795], [2.876, 1.287, 7.507], [5.192, 0.071, 15.07], [8.455, 3.114, 7.574], [5.592, 3.574, 5.826], [8.355, 7.82, 9.83], [9.53, 8.482, 6.17], [0.432, 0.506, 7.499], [6.58, 5.996, 5.883], [1.726, 0.815, 5.221], [0.785, 8.133, 9.948], [4.114, 5.325, 6.817], [0.811, 6.047, 8.51], [7.326, 1.817, 5.545], [5.907, 2.725, 12.918], [3.774, 6.764, 13.047], [4.383, 0.342, 13.639], [4.159, 8.05, 12.094], [1.43, 6.865, 7.258], [5.097, 9.436, 16.259], [1.761, 5.754, 6.107], [8.04, 2.812, 10.726], [0.284, 3.968, 9.854], [8.563, 4.352, 5.275], [5.961, 3.171, 14.452], [5.712, 1.647, 7.659], [3.3, 8.002, 10.679], [5.797, 2.002, 6.088], [4.357, 8.41, 19.593], [2.737, 7.598, 7.888], [9.898, 2.016, 5.579], [8.213, 3.09, 21.966], [9.687, 10.089, 23.35], [7.967, 4.498, 16.475], [9.689, 3.089, 23.35], [1.85, 8.338, 22.247], [6.924, 8.466, 19.995], [0.483, 4.837, 23.718], [2.963, 6.588, 21.962], [1.782, 1.344, 20.021], [5.684, 6.59, 21.768], [8.542, 1.34, 23.779], [3.29, 4.839, 23.777], [8.211, 6.592, 21.966], [6.949, 4.838, 20.135], [5.71, 2.988, 19.632], [5.222, 6.546, 19.591], [0.482, 8.339, 23.721], [4.682, 3.698, 12.388], [5.682, 10.089, 21.769], [5.576, 10.092, 19.608], [9.736, 1.394, 19.931], [0.434, 6.507, 19.584], [0.436, 3.088, 21.762], [5.731, 1.338, 23.725], [2.965, 3.089, 21.962], [8.542, 8.341, 23.779], [4.436, 3.088, 23.352], [6.868, 1.269, 20.258], [7.1, 1.34, 22.254], [3.289, 1.34, 23.776], [3.652, 6.339, 18.184], [9.618, 9.576, 18.271], [7.101, 4.84, 22.252], [4.976, 5.432, 15.907], [4.513, 5.139, 13.936], [0.465, 10.203, 19.619], [0.434, 10.088, 21.763], [0.919, 7.023, 17.641], [0.434, 6.589, 21.764], [8.543, 4.842, 23.778], [7.938, 8.435, 18.175], [7.098, 8.34, 22.256], [1.852, 4.837, 22.247], [4.434, 1.327, 19.723], [3.799, 4.521, 17.341], [3.076, 1.346, 18.175], [1.456, 4.87, 20.161], [4.434, 10.088, 23.353], [6.602, 6.542, 18.1], [0.344, 8.023, 15.263], [4.551, 4.589, 19.428], [8.077, 5.128, 18.472], [1.851, 1.339, 22.246], [9.687, 6.589, 23.35], [9.01, 6.829, 19.343], [5.731, 4.838, 23.723], [2.584, 1.261, 16.217], [4.434, 6.588, 23.353], [5.686, 3.088, 21.768], [9.99, 3.505, 16.344], [7.478, 2.954, 18.464], [2.376, 3.278, 18.222], [3.289, 8.339, 23.774], [1.336, 8.309, 20.035], [0.482, 1.34, 23.718], [7.178, 10.459, 18.203], [10.012, 4.519, 18.469], [0.164, 2.157, 17.693], [0.672, 3.055, 19.48], [2.962, 10.089, 21.963], [8.211, 10.09, 21.966], [5.73, 8.339, 23.728], [0.101, 5.346, 15.756], [0.802, 2.531, 15.025], [6.526, 8.659, 16.532], [3.939, 8.383, 15.993], [3.162, 3.78, 15.273], [2.857, 8.296, 17.832], [9.846, 10.343, 14.28], [8.233, 1.279, 18.974], [9.612, 8.216, 12.021], [7.46, 7.012, 12.101], [0.149, 0.45, 16.056], [1.753, 10.231, 18.064], [3.382, 2.822, 10.837], [4.91, 2.782, 17.59], [6.981, 6.513, 15.586], [6.788, 2.477, 16.262], [4.579, 10.243, 17.658], [8.799, 1.907, 15.971], [6.328, 5.779, 13.568], [9.646, 8.636, 13.922]]}, "structure_after_r2SCAN": {"cell_angstrom": [10.5, 10.5, 29.0], "elements": "O O O Si O Si Si Si Si O O O Si O O Si O O Si O Si O O Si O Si O Si O Si O O O O O Si O O Si O Si O O O O O O Si O O O O O O O Si O Si Si Si Si O Si O O O O O Si O O O O Hf O Hf Hf O O O O O O O O O Hf Hf O O O Hf O Hf O O O O Hf O Hf O O O Hf O Hf Hf O O O O Hf Hf Hf O Hf Hf O Hf O O O Hf Hf Hf O O O Hf O Hf O O O O O O O O Hf O O O O O O O O Eu O Ga O Eu Eu O Eu O Eu Eu O O O Ga", "tags": "10100111100101111100001100001000111111010101001000010001111010110101010022122122122221112121112222212211211121221221111211112212122111212111122211111111111111111111", "positions_angstrom": [[2.773, 4.832, 10.246], [8.64, 5.703, 7.501], [2.428, 9.904, 9.088], [5.654, 4.928, 6.692], [6.681, 10.021, 8.801], [5.98, 1.0, 9.112], [0.474, 2.617, 10.756], [9.844, 8.49, 10.386], [1.556, 4.778, 9.222], [6.353, 4.644, 8.138], [8.553, 8.902, 7.383], [4.67, 1.146, 9.985], [1.719, 0.686, 8.482], [8.247, 7.357, 13.897], [8.979, 6.99, 16.651], [10.536, 6.722, 16.138], [5.68, 1.172, 12.668], [1.49, 2.73, 11.959], [2.967, 1.622, 5.913], [2.766, 3.223, 5.602], [8.082, 9.222, 8.88], [2.188, 3.916, 7.971], [4.088, 9.451, 12.781], [2.518, 2.243, 14.824], [8.873, 7.211, 5.354], [7.969, 4.474, 8.348], [9.904, 9.843, 5.342], [2.728, 4.519, 6.556], [9.458, 2.178, 11.049], [0.227, 0.651, 5.883], [0.451, 7.987, 6.724], [4.494, 1.259, 5.42], [7.318, 3.198, 12.112], [9.308, 9.931, 9.768], [8.152, 4.325, 9.96], [2.385, 8.337, 9.376], [1.344, 1.635, 9.726], [5.8, 7.845, 11.582], [8.563, 2.838, 5.96], [3.306, 1.377, 13.634], [8.208, 5.837, 5.931], [7.18, 1.857, 9.814], [2.876, 1.287, 7.507], [5.372, 0.034, 14.943], [8.455, 3.114, 7.574], [5.592, 3.574, 5.826], [8.384, 7.784, 9.743], [9.53, 8.482, 6.17], [0.432, 0.506, 7.499], [6.58, 5.996, 5.883], [1.726, 0.815, 5.221], [0.814, 8.149, 9.857], [4.114, 5.325, 6.817], [0.811, 6.047, 8.51], [7.326, 1.817, 5.545], [5.989, 2.757, 12.914], [3.756, 6.76, 12.956], [4.558, 0.309, 13.487], [4.252, 7.988, 11.982], [1.43, 6.865, 7.258], [5.22, 9.328, 16.082], [1.761, 5.754, 6.107], [8.038, 2.835, 10.712], [0.304, 3.978, 9.875], [8.563, 4.352, 5.275], [6.053, 3.103, 14.466], [5.712, 1.647, 7.659], [3.344, 7.999, 10.615], [5.797, 2.002, 6.088], [4.477, 8.298, 19.387], [2.737, 7.598, 7.888], [9.898, 2.016, 5.579], [8.284, 2.956, 21.768], [9.758, 9.955, 23.152], [8.104, 4.358, 16.352], [9.76, 2.956, 23.152], [1.921, 8.205, 22.049], [7.028, 8.368, 19.81], [0.554, 4.704, 23.52], [3.034, 6.455, 21.764], [1.876, 1.224, 19.841], [5.755, 6.457, 21.571], [8.613, 1.207, 23.581], [3.362, 4.706, 23.579], [8.282, 6.459, 21.768], [7.051, 4.679, 19.964], [5.805, 2.852, 19.451], [5.311, 6.425, 19.41], [0.553, 8.206, 23.523], [4.711, 3.653, 12.393], [5.754, 9.956, 21.571], [5.678, 9.968, 19.416], [9.859, 1.258, 19.759], [0.495, 6.361, 19.413], [0.507, 2.955, 21.564], [5.802, 1.205, 23.528], [3.036, 2.956, 21.764], [8.614, 8.208, 23.581], [4.508, 2.954, 23.154], [6.964, 1.129, 20.072], [7.171, 1.207, 22.056], [3.361, 1.206, 23.578], [3.729, 6.199, 18.071], [9.712, 9.441, 18.123], [7.173, 4.706, 22.054], [4.924, 5.414, 15.782], [4.448, 5.14, 13.845], [0.573, 10.073, 19.439], [0.505, 9.954, 21.565], [1.0, 6.848, 17.486], [0.505, 6.456, 21.566], [8.614, 4.708, 23.58], [8.05, 8.299, 18.008], [7.169, 8.207, 22.058], [1.923, 4.704, 22.049], [4.541, 1.187, 19.54], [3.882, 4.388, 17.21], [3.176, 1.237, 18.003], [1.56, 4.741, 19.989], [4.505, 9.955, 23.155], [6.702, 6.409, 17.95], [0.452, 7.93, 15.151], [4.676, 4.459, 19.244], [8.169, 4.986, 18.309], [1.922, 1.206, 22.048], [9.758, 6.456, 23.152], [9.084, 6.724, 19.164], [5.803, 4.705, 23.525], [2.722, 1.179, 16.043], [4.506, 6.454, 23.155], [5.757, 2.955, 21.57], [10.021, 3.37, 16.138], [7.554, 2.806, 18.28], [2.453, 3.15, 18.054], [3.36, 8.206, 23.577], [1.417, 8.178, 19.852], [0.553, 1.206, 23.52], [7.284, 10.367, 17.986], [10.092, 4.431, 18.396], [0.195, 2.097, 17.517], [0.768, 2.939, 19.299], [3.033, 9.956, 21.765], [8.282, 9.957, 21.768], [5.801, 8.206, 23.53], [0.175, 5.221, 15.582], [0.89, 2.403, 14.861], [6.628, 8.538, 16.376], [4.043, 8.325, 15.74], [3.205, 3.701, 15.107], [2.923, 8.164, 17.608], [9.878, 10.187, 14.042], [8.352, 1.165, 18.806], [9.696, 8.033, 11.908], [7.55, 6.724, 11.901], [0.238, 0.283, 15.85], [1.838, 10.15, 17.877], [3.394, 2.768, 10.828], [4.974, 2.654, 17.445], [7.054, 6.3, 15.444], [6.803, 1.969, 16.116], [4.7, 10.142, 17.469], [8.908, 1.755, 15.732], [6.264, 5.659, 13.428], [9.71, 8.455, 13.77]]}, "run_times": ["melt and quench of 2 cells with the learned potential PET-MAD, 64 runs (164 atoms): 2,820 to 4,438 s each on 4 vCPUs (AMD EPYC, Intel Xeon).", "r²SCAN relaxation in VASP, 128 runs (164 atoms): 998 to 4,667 s each on 16 vCPUs (AMD EPYC, Intel Xeon).", "HSE06 single point in VASP, 4 runs (164 atoms): 1,735 to 1,908 s each on 16 vCPUs (AMD EPYC, Intel Xeon)."]}